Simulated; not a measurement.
{"formula": "Na3CoCr3Se8", "space_group": "R-3m", "property": "magnetic ground state among collinear orders", "method": {"name": "r²SCAN", "program": "dft", "known_error": "On metals of V to Ni other than oxides and halides in our tests, it told rightly whether a magnet has a net moment or is an antiferromagnet in 82 of 96, made strong magnets' net moments 14% too large on average, and gave moments to 13 of 22 that have no magnetic order. Its competing phases and elements may have used any of our builds. Put on one zero, their energies agreed within 0.13 meV per atom in nine of ten, but about one magnetic run in fifty ended in another state."}, "notes": ["The moments are spins alone, and a site's is that within a sphere whose radius is about 0.4 of its atom's shortest bond.", "A label such as Se1 counts that element's sites, in the structure's order.", "The polarisation is averaged over about 0.1 eV.", "Moments that are too large can reverse the polarisation's sign, as they do in iron.", "In our tests r²SCAN made most magnetic metals' net moments too large, a few by over half. A weak moment can be several times too large, and even a large one may not be real.", "Without a U, r²SCAN can turn an insulating sulfide or selenide with moments into a metal, as r²SCAN did GaV₄S₈ in our tests, though most such metals had no gap in HSE06 either."], "caution": "Some of these results are doubtful; see the notes after them.", "structure": {"cell": {"a": 7.265, "c": 21.012}, "sites": [["Na", "9d", 0.5, 0, 0.5], ["Co", "3a", 0, 0, 0], ["Cr", "9e", 0.5, 0, 0], ["Se", "6c", 0, 0, 0.2659], ["Se", "18h", 0.1606, 0.8394, 0.0649]], "relaxed_in": "r²SCAN", "starting_structure": "a calculated one from the Alexandria database"}, "values": {"magnetic_order": "ferromagnetic", "kind_of_order_is_decided_in_this_method": false, "net_moment_μB_per_formula_unit": 8.31, "magnetisation_T": 0.3, "site_moments_μB": {"Co": 0.13, "Cr": 2.88, "Se1": -0.12, "Se2": -0.11}, "spin_polarisation_at_fermi_level_percent": 43, "list_of_orders": [{"order": "parallel spins", "energy_meV_per_magnetic_atom": 0}, {"order": "spins opposed in none of the Cr–Cr pairs at 3.63 Å and all at 7.31 Å", "energy_meV_per_magnetic_atom": 0.2}, {"order": "spins opposed in 1/3 of the Cr–Cr pairs at 3.63 Å and 2/3 at 7.31 Å", "energy_meV_per_magnetic_atom": 8.6}, {"order": "spins opposed in 1/3 of the Cr–Cr pairs at 3.63 Å and 1/3 at 7.31 Å", "energy_meV_per_magnetic_atom": 8.8}]}, "ground_state": {"method": "r²SCAN", "program": "dft", "energy_above_hull_meV_per_atom": 47}, "notes_on_the_results": {"notes": ["By their coarse meshes of k-points, the list's energies can be several meV off.", "The magnetic order is undecided, since the lowest states are too close to rank with confidence. One of them has opposed spins and no net moment, and the values are for another.", "This is the lowest state found from 18 collinear starts. The list's distances and energies, per Cr, are from rougher runs with fewer k-points, on the structure relaxed from parallel spins. With the full k-points, and relaxed only where that promised a gain, the best other state lies 0.6 meV per Cr higher. The list leaves out further states, from +9.9 up.", "The ground state's Fermi level lies about 0.4 eV below a gap of about 0.8 eV, with 1 hole between them for every 15 atoms. It isn't a half-metal: the minority spin has a gap of 1.10 eV, but the Fermi level lies 0.17 eV below it."]}}